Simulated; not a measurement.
{"formula": "BiCu6O8", "space_group": "Fm-3m", "property": "phonon spectrum", "method": {"name": "harmonic phonons by finite displacements in r²SCAN", "program": "The DFT code for the forces and phonopy 4.13 for the interpolation, with our own scripts for the force constants and sums", "known_error": "In our tests on crystals that r²SCAN makes magnetic metals, the highest optical frequency at Γ, without any longitudinal shift, was typically 4% from the measured one and at worst 19% (12 crystals), but it gave a stable ferromagnet (hcp Co) a large imaginary mode in two programs."}, "notes": ["The force constants are from frozen waves at 4 distinct wavevectors, on a superlattice that is at least 13 Å across.", "The k-mesh stands for a supercell 39 Å across, and not the 48 or more that we aim at in a metal, to keep within our limits on one calculation's memory and time.", "Its magnetic state has less symmetry than its space group, as has any distortion that comes with it, which can split modes, and where it makes two kinds of one named point, the softer is listed.", "The electrons are smeared by 0.15 eV, which weakens any anomaly that comes from the Fermi surface.", "The sums over the modes are given whether or not the crystal survives to each temperature, and leave out anharmonicity, thermal expansion, the electrons' part and the spins' part.", "The k-points can move a metal's low modes far: in our tests a denser mesh raised one by half in one metal, and made a large imaginary one real in another.", "The spectrum is that of this magnetic state, and weak moments that the real metal lacks could hide an instability.", "An instability that the Fermi surface causes between the calculated wavevectors could be missed, as could a weak one to a uniform strain.", "The Debye temperature is that of a Debye spectrum with the same mean frequency, and can lie far from the usual one, which rests on the sound waves.", "The dispersion's lines are in the reciprocal axes of the conventional cell, and run from Γ up to the wave that doubles the primitive cell. A point with * is interpolated, which is least sure for the lowest branches, and can make a real mode imaginary. The moments make some equivalent directions unlike. Each line is only one of those, and its indices don't say which.", "The vibrations are calculated without spin–orbit coupling, which can shift them with such heavy atoms.", "The remaining notes are on the crystal's structure and ground state.", "r²SCAN binds monovalent Cu in oxides too weakly against divalent Cu and the metal, by about 0.1 eV for each Cu atom in our test against measurement. So it makes Cu₂O unstable against CuO and Cu, though the real one is stable.", "r²SCAN can choose the wrong magnetic order, or give one to a crystal that really has none."], "caution": "Some of these results are doubtful; see the notes after them.", "values": {"has_imaginary_modes": false, "highest_frequency_cm-1": 557, "optical_frequencies_at_gamma_cm-1": [100, 114, 121, 121, 122, 140, 140, 142, 193, 194, 194, 206, 206, 207, 289, 302, 302, 303, 358, 358, 363, 401, 401, 402, 405, 405, 407, 452, 453, 463, 463, 474, 489, 494, 511, 511, 512, 512, 528, 528, 535, 536], "frequencies_at_zone_boundary_cm-1": {"L": [63, 64, 102, 105, 124, 125, 133, 137, 143, 155, 156, 175, 179, 180, 200, 214, 215, 245, 262, 264, 292, 355, 380, 387, 392, 393, 396, 409, 410, 416, 441, 442, 459, 484, 491, 491, 499, 499, 505, 512, 516, 523, 534, 539, 542], "X": [94, 95, 98, 98, 109, 132, 141, 146, 147, 148, 155, 157, 159, 188, 211, 233, 234, 241, 251, 251, 256, 347, 352, 384, 386, 411, 416, 423, 434, 439, 441, 441, 454, 461, 476, 487, 495, 508, 509, 511, 513, 521, 531, 536, 557]}, "dispersion_cm-1": {"(ζ, 0, 0)": {"ζ = 0": [0, 0, 0, 100, 114, 121, 121, 122, 140, 140, 142, 193, 194, 194, 206, 206, 207, 289, 302, 302, 303, 358, 358, 363, 401, 401, 402, 405, 405, 407, 452, 453, 463, 463, 474, 489, 494, 511, 511, 512, 512, 528, 528, 535, 536], "ζ = 1/2*": [47, 49, 95, 106, 120, 121, 130, 130, 141, 141, 141, 179, 179, 191, 209, 213, 213, 266, 279, 280, 285, 353, 375, 389, 390, 394, 394, 409, 409, 415, 443, 462, 466, 470, 481, 485, 500, 503, 505, 514, 516, 524, 526, 535, 546], "ζ = 1": [94, 95, 98, 98, 109, 132, 141, 146, 147, 148, 155, 157, 159, 188, 211, 233, 234, 241, 251, 251, 256, 347, 352, 384, 386, 411, 416, 423, 434, 439, 441, 441, 454, 461, 476, 487, 495, 508, 509, 511, 513, 521, 531, 536, 557]}, "(ζ, ζ, 0)": {"ζ = 0": [0, 0, 0, 100, 114, 121, 121, 122, 140, 140, 142, 193, 194, 194, 206, 206, 207, 289, 302, 302, 303, 358, 358, 363, 401, 401, 402, 405, 405, 407, 452, 453, 463, 463, 474, 489, 494, 511, 511, 512, 512, 528, 528, 535, 536], "ζ = 1/2*": [63, 69, 111, 112, 115, 119, 128, 136, 139, 147, 156, 174, 178, 188, 204, 212, 226, 240, 264, 271, 277, 359, 372, 385, 391, 393, 403, 408, 411, 415, 430, 461, 471, 476, 478, 493, 499, 500, 506, 507, 519, 528, 528, 541, 542], "ζ = 1": [94, 94, 98, 98, 113, 131, 142, 148, 148, 148, 154, 159, 159, 187, 209, 233, 233, 240, 247, 247, 253, 351, 356, 383, 383, 403, 410, 410, 432, 432, 440, 448, 448, 461, 474, 489, 502, 503, 503, 507, 522, 533, 533, 540, 544]}, "(ζ, ζ, ζ)": {"ζ = 0": [0, 0, 0, 100, 114, 121, 121, 122, 140, 140, 142, 193, 194, 194, 206, 206, 207, 289, 302, 302, 303, 358, 358, 363, 401, 401, 402, 405, 405, 407, 452, 453, 463, 463, 474, 489, 494, 511, 511, 512, 512, 528, 528, 535, 536], "ζ = 1/4*": [39, 39, 83, 107, 115, 121, 122, 131, 139, 144, 145, 186, 188, 191, 203, 208, 209, 269, 282, 283, 296, 370, 373, 376, 380, 395, 398, 407, 409, 411, 442, 456, 461, 482, 483, 486, 497, 503, 507, 511, 513, 525, 532, 537, 539], "ζ = 1/2": [63, 64, 102, 105, 124, 125, 133, 137, 143, 155, 156, 175, 179, 180, 200, 214, 215, 245, 262, 264, 292, 355, 380, 387, 392, 393, 396, 409, 410, 416, 441, 442, 459, 484, 491, 491, 499, 499, 505, 512, 516, 523, 534, 539, 542]}}, "density_of_states": {"bin_width_cm-1": 40, "percent_of_modes": [0, 3, 8, 13, 6, 7, 7, 2, 2, 9, 10, 8, 15, 9]}, "mean_frequency_cm-1": 323, "mean_frequency_by_element_cm-1": {"Bi": 126, "Cu": 214, "O": 429}, "debye_temperature_of_the_mean_frequency_K": 620, "widest_gap_cm-1": 44, "branch_groups": [{"branches": 21, "range_cm-1": [0, 303], "kinetic_energy_percent": {"Cu": 74, "Bi": 14, "O": 12}}, {"branches": 24, "range_cm-1": [347, 557], "kinetic_energy_percent": {"O": 89, "Cu": 10}}], "zero_point_energy_meV_per_atom": 60.1, "vibrational_free_energy_meV_per_atom": {"50 K": 60, "100 K": 58, "200 K": 49, "298 K": 31, "600 K": -60, "1000 K": -237}, "vibrational_entropy_J_per_K_mol_atoms": {"50 K": 1.3, "100 K": 5.1, "200 K": 13.4, "298 K": 20.7, "600 K": 36.1, "1000 K": 48.3}, "isochoric_heat_capacity_J_per_K_mol_atoms": {"50 K": 3.1, "100 K": 8.2, "200 K": 16.0, "298 K": 19.9, "600 K": 23.5, "1000 K": 24.4}, "isochoric_specific_heat_at_298_K_J_per_g_K": 0.416, "mean_on_site_force_constant_N_per_m": {"Bi": 241, "Cu": 220, "O": 184}, "rms_displacement_along_one_axis_at_298_K_Å": {"Bi": 0.065, "Cu": 0.077, "O": 0.081}, "rms_displacement_along_one_axis_at_0_K_Å": {"Bi": 0.028, "Cu": 0.04, "O": 0.054}}, "structure": {"cell": {"a": 9.303}, "sites": [["Bi", "4a", 0, 0, 0], ["Cu", "24d", 0, 0.25, 0.25], ["O", "32f", 0.1447, 0.1447, 0.1447]], "relaxed_in": "r²SCAN", "starting_structure": "a calculated one, made by putting other elements into a structure from the Materials Project or the Crystallography Open Database and relaxing it with the learned potential PET-OMat"}, "ground_state": {"method": "r²SCAN", "program": "dft", "energy_above_hull_meV_per_atom": 67, "magnetic_order": "antiferromagnetic"}, "notes_on_the_results": {"notes": ["The zone's boundary is listed only where a wave doubles the cell. The softest mode there has 44% of its kinetic energy on Cu, 39% on Bi and 17% on O, and moves the atoms mostly across the wavevector. Cu moves furthest.", "It's calculated as a metal, without LO–TO splitting, so if the real crystal has a gap, the top of each band of modes may be too low.", "The forces are those of its calculated antiferromagnetic order at 0 K.", "The remaining notes are on the crystal's structure and ground state.", "In its magnetic order, a distortion strains the crystal by up to 0.3% and shifts atoms by up to 0.02 Å, which is averaged out in the structure that is given.", "Without a U, the gap in r²SCAN of a compound with moments on an open d shell can be several times too narrow."]}, "run_times": {"this_property": ["r²SCAN single point, 58 runs (spin-polarised): from 31 s (30 atoms, 108 k-points) to 8.3 min (60 atoms, 54 k-points) on 16 vCPUs, summing to 2.2 h.", "phonopy, phonon spectrum and thermal properties from given force constants (15 atoms): 2 s on 4 vCPUs (Intel Xeon).", "phonopy, phonon density of states from given force constants (15 atoms): 2 s on 4 vCPUs (Intel Xeon).", "phonopy, phonon dispersion from given force constants (15 atoms): 1 s on 4 vCPUs (Intel Xeon).", "Together these used 35 vCPU-hours."]}}